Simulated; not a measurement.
{"material": "amorphous Sb₃₈Ge₂₄Se₃₈", "nominal_atomic_percent": {"Ge": 24.0, "Sb": 38.0, "Se": 38.0}, "how_its_cells_were_made": "A learned potential (a NEP) cooled 6 melts of about 100 atoms (starting temperature 1200 K) at 0.7 K/ps, under 0.3 GPa, and another, PET-MAD, annealed them. VASP, in r²SCAN+rVV10 without spin, then relaxed each glass's atoms and volume at 0 K. The melts were cooled under a load, which was chosen to bring six trial glasses near their measured densities. So fast a quench leaves more disorder than a real glass has, and the composition may really crystallise or unmix.", "cell": "Number 6 of 6. One cell's values scatter about the glass's.", "atoms_in_the_cell": {"Ge": 24, "Sb": 38, "Se": 38}, "structure": {"method": "A learned potential's quench, last relaxed in r²SCAN+rVV10 by our DFT code.", "cubic_cell_side_angstrom": 14.276, "positions_angstrom": {"Ge": [[5.98, 7.57, 3.93], [14.24, 10.17, 0.45], [8.71, 0.83, 4.0], [12.59, 13.01, 4.19], [7.6, 13.55, 11.29], [9.85, 2.76, 7.2], [12.71, 0.23, 12.58], [8.09, 11.87, 7.78], [5.22, 2.16, 2.62], [4.07, 4.74, 12.97], [13.42, 13.17, 0.2], [9.21, 9.04, 6.05], [3.19, 5.95, 6.46], [12.59, 7.25, 4.59], [1.51, 0.73, 10.24], [5.21, 5.01, 7.54], [5.55, 1.26, 13.49], [10.32, 10.02, 9.15], [3.34, 7.18, 10.56], [10.6, 6.22, 12.59], [11.07, 1.71, 2.02], [14.08, 14.1, 2.42], [0.34, 14.19, 6.64], [5.88, 7.55, 11.03]], "Sb": [[10.22, 3.3, 10.94], [6.33, 6.22, 1.62], [13.63, 6.97, 8.27], [7.29, 12.33, 1.37], [1.22, 11.23, 10.84], [2.29, 1.88, 6.45], [13.57, 2.48, 2.56], [13.44, 4.33, 7.02], [10.33, 13.49, 2.57], [0.95, 11.76, 5.58], [11.47, 13.25, 10.59], [4.83, 9.47, 7.23], [6.64, 3.51, 5.86], [6.0, 11.55, 11.99], [11.39, 10.44, 11.58], [2.45, 13.37, 2.31], [2.26, 8.04, 1.77], [3.57, 8.16, 4.94], [5.84, 8.41, 14.07], [13.57, 3.78, 14.21], [11.24, 2.22, 13.57], [6.66, 7.11, 8.24], [9.49, 9.5, 2.49], [11.68, 5.38, 1.46], [0.58, 7.96, 13.38], [5.13, 1.37, 7.08], [4.24, 10.08, 1.42], [3.46, 13.28, 10.89], [9.13, 5.78, 9.02], [6.04, 11.74, 5.89], [4.66, 3.12, 9.38], [6.58, 10.2, 3.39], [8.02, 10.28, 13.74], [1.76, 3.07, 8.97], [8.14, 6.64, 5.18], [1.38, 4.36, 5.13], [4.84, 13.0, 14.18], [2.4, 10.84, 8.01]], "Se": [[3.54, 2.43, 12.86], [11.73, 7.55, 14.2], [6.67, 2.63, 0.81], [10.67, 7.96, 7.85], [12.2, 5.05, 11.25], [9.38, 4.78, 13.94], [7.82, 3.21, 8.62], [14.19, 8.23, 6.07], [13.43, 9.01, 10.98], [9.08, 6.97, 2.66], [6.28, 0.39, 3.83], [3.85, 12.96, 8.33], [12.06, 11.18, 0.47], [0.7, 10.11, 2.68], [2.63, 9.22, 12.0], [8.98, 0.54, 6.32], [7.7, 13.95, 8.96], [4.87, 4.09, 3.93], [9.42, 2.98, 3.24], [2.18, 5.41, 11.66], [2.12, 7.28, 8.39], [1.16, 12.02, 13.66], [11.37, 1.98, 9.07], [7.92, 10.16, 9.47], [14.21, 13.67, 9.0], [10.48, 11.76, 7.44], [13.81, 6.6, 2.68], [3.12, 12.98, 4.82], [3.74, 5.56, 0.91], [12.57, 0.68, 5.74], [0.55, 1.28, 12.36], [7.03, 1.56, 11.66], [9.63, 13.25, 12.51], [9.1, 7.38, 11.17], [2.92, 1.66, 2.22], [6.14, 5.25, 11.92], [11.52, 5.31, 5.46], [11.24, 9.34, 4.5]]}}, "density": {"method": "The volume that VASP's r²SCAN+rVV10 gave after the learned potential's quench.", "known_error": "It was about 4% under the measured density in 32 chalcogenide glasses and films.", "g_per_cm3": 5.35}, "thermal_conductivity": {"method": "Calculated by the harmonic theory of Allen and Feldman, in r²SCAN+rVV10 without spin, by our plane-wave PAW DFT code. That relaxed the cell's atoms again at its volume, to 0.003 eV/Å, and found its force constants by perturbation theory, at 300 eV and Γ. They were interpolated to 4×4×4 wavevectors. The long-ranged forces of the Born charges are left out in this cell, where the filled and empty levels at that k-point, which may be a defect's, lie within 0.5 eV, and the levels there are smeared by 0.05 eV. A mode's diffusivity sums its couplings to the others by the heat flux, and we gave that sum's delta function a Gaussian's standard deviation of 0.37 meV, which is four spacings of the lower half of the modes. The modes have Bose–Einstein statistics, and the structure is frozen at every temperature. Anharmonicity, the long free paths of sound waves, any electrons' heat and a film's interfaces are left out.", "known_error": "It usually reads low, and it failed its check on changes. For about 35 chalcogenide glasses and films at room temperature, it gave a median of about 0.75 of the measured value, and 0.6 to 1.15 for eight in ten. Most bulk selenides read about 0.7, as did Ge₂Sb₂Te₅, the best-measured film, while one laboratory's films and two Te-rich glasses mostly read high. It followed the changes among bulk Ge–Ga–Se glasses, but among like tellurides it did worse than assuming none. Other temperatures are unchecked, and many such glasses soften or crystallise below 600 K.", "at_300_k_w_per_m_k": 0.166, "along_x_y_and_z_at_300_k_w_per_m_k": [0.158, 0.153, 0.186], "by_temperature_w_per_m_k": {"100 K": 0.153, "150 K": 0.161, "200 K": 0.164, "250 K": 0.165, "300 K": 0.166, "400 K": 0.167, "500 K": 0.167, "600 K": 0.167}}, "run_times": ["r²SCAN+rVV10 relaxation, perturbation theory and Allen–Feldman sums in our DFT code (100 atoms): 1,929 s on 16 vCPUs (AMD EPYC)."]}